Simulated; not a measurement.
{"material": "amorphous Hf₆₈Al₂₀Zr₁₂ oxynitride with 28% N", "nominal_atomic_percent": {"Al": 7.5, "Hf": 25.5, "N": 17.5, "O": 45.0, "Zr": 4.5}, "how_its_cells_were_made": "The learned potential PET-MAD-S 1.6 cooled 6 melts of about 100 atoms (starting temperature 4200 to 4500 K) at 93 to 99 K/ps, with its pressure corrected to DFT's, to 45% of their starting temperature, and then to 300 K in a few ps. VASP, in r²SCAN+rVV10 without spin, then relaxed each glass's atoms and volume at 0 K. Springs kept the hot anions from pairing. So fast a quench leaves more disorder than a real glass has, and the composition may really crystallise or unmix.", "cells": 6, "density": {"method": "The volume that VASP's r²SCAN+rVV10 gave after the learned potential's quench.", "known_error": "It was 4% from the measured density (root mean square) in 45 oxide glasses and dense films.", "g_per_cm3": 8.3}, "thermal_conductivity": {"method": "Calculated by the harmonic theory of Allen and Feldman, in r²SCAN+rVV10 without spin, by our plane-wave PAW DFT code. That relaxed each cell's atoms again at its volume, to 0.003 eV/Å, and found its force constants by perturbation theory, at 500 eV and Γ. They were interpolated to 4×4×4 wavevectors, with the long-ranged forces of the Born charges. A mode's diffusivity sums its couplings to the others by the heat flux, and we gave that sum's delta function a Gaussian's standard deviation of 1.2 meV, which is four spacings of the lower half of the modes. The modes have Bose–Einstein statistics, and the structure is frozen at every temperature. Anharmonicity, the long free paths of sound waves, any electrons' heat and a film's interfaces are left out.", "known_error": "It usually reads low, and it failed its check on films. For about 55 bulk oxide glasses at room temperature, it gave a median 0.8 of the measured value, and 0.65 to 1.1 for eight in ten. About a quarter of those were measured as diffusivities, which we multiplied by our own heat capacities. For 19 oxide and nitride films the median was 0.8 too, but that range was 0.5 to 1.6, and it predicted the changes between one laboratory's films no better than assuming none. In–Zn and In–Ga–Zn oxides read 0.45 to 0.75, and no oxide of Hf or Zr could be checked. Other temperatures are nearly unchecked, and the cold values can be much lower still, as Si₃N₄'s was at 100 K.", "numerical_tests": "In tests on three to fourteen oxide cells each, other k-points, a higher cutoff or HSE06 moved the value at 300 K by under 2%. Twice the atoms moved Al₂O₃'s by 2%, and SiO₂'s by −1 ± 8%. VASP's force constants, with our own sum, agreed within 3% in two cells.", "cautions": ["Some of these results are doubtful; see the notes after them."], "at_300_k_w_per_m_k": 0.828, "its_standard_error_over_the_cells": 0.01, "by_cell_at_300_k_w_per_m_k": {"1": 0.84, "2": 0.792, "3": 0.823, "4": 0.87, "5": 0.815, "6": 0.827}, "thermal_diffusivity_at_300_k_mm2_per_s": 0.333, "by_temperature_w_per_m_k": {"100 K": 0.392, "150 K": 0.546, "200 K": 0.668, "250 K": 0.76, "300 K": 0.828, "400 K": 0.915, "500 K": 0.964, "600 K": 0.994}, "notes_on_the_results": {"cautions": ["In cell 6, some interpolated modes away from Γ are imaginary, and are left out."]}}, "minimum_thermal_conductivity": {"method": "Cahill and Pohl's formula, for comparison, with the speeds of sound from Voigt's averages of VASP's r²SCAN+rVV10 elastic constants. For those a learned potential proposed how the ions follow a strain.", "known_error": "For about 75 oxides and nitrides, the value at 300 K was a median 1.0 times the measured one, and 0.7 to 1.6 for eight in ten. Such cells' Young's moduli average about a fifth under the measured ones, so the speeds are probably a tenth low.", "longitudinal_and_transverse_speeds_km_per_s": [5.31, 2.73], "at_300_k_w_per_m_k": 0.99, "at_high_temperature_w_per_m_k": 1.1}, "thermodynamics": {"method": "Our harmonic sums over the same r²SCAN+rVV10 modes of our DFT code, at constant volume.", "known_error": "They weren't checked against measurements. They leave out anharmonicity, expansion, the glass transition and the configurational entropy.", "heat_capacity_j_per_g_k": {"100 K": 0.121, "150 K": 0.182, "200 K": 0.232, "250 K": 0.271, "300 K": 0.299, "400 K": 0.337, "500 K": 0.359, "600 K": 0.372}, "vibrational_entropy_at_300_k_j_per_k_and_mole_of_atoms": 19.1, "zero_point_energy_mev_per_atom": 71.9}, "vibrations": {"method": "Our sums over the same harmonic r²SCAN+rVV10 modes and Allen–Feldman diffusivities of our DFT code, with the cells pooled. A participation ratio is 1 where all atoms share a mode's energy equally.", "known_error": "They weren't checked against measurements. In four cells of various glasses, VASP's wavenumbers agreed within about 5 cm⁻¹ (root mean square). So small a cell describes the lowest band poorly, and overstates a localised mode's participation ratio.", "columns": ["per cent of the modes", "their mean diffusivity in mm²/s", "per cent of the conductivity at 300 K", "their mean participation ratio at Γ", "per cent of the infrared intensity at Γ, by the Born charges of every cell"], "by_wavenumber_per_cm": {"0 to 50": [1.5, 0.957, 5.7, 0.15, 0.1], "50 to 100": [7.5, 0.479, 14.4, 0.21, 0.7], "100 to 150": [10.0, 0.371, 14.7, 0.23, 1.5], "150 to 200": [8.2, 0.331, 10.5, 0.3, 2.9], "200 to 250": [7.6, 0.26, 7.3, 0.34, 5.4], "250 to 300": [6.4, 0.264, 5.9, 0.34, 8.4], "300 to 350": [6.6, 0.29, 6.4, 0.35, 12.2], "350 to 400": [6.7, 0.306, 6.4, 0.33, 11.4], "400 to 450": [6.6, 0.31, 6.0, 0.33, 10.0], "450 to 500": [6.8, 0.309, 5.7, 0.32, 11.3], "500 to 550": [6.5, 0.301, 4.9, 0.31, 10.6], "550 to 600": [5.6, 0.286, 3.6, 0.29, 7.7], "600 to 650": [4.6, 0.296, 2.7, 0.27, 5.1], "650 to 700": [4.0, 0.294, 2.2, 0.27, 3.3], "700 to 750": [4.1, 0.266, 1.8, 0.23, 2.7], "750 to 800": [3.3, 0.218, 1.0, 0.18, 2.8], "800 to 850": [2.8, 0.182, 0.7, 0.14, 2.4], "850 to 900": [1.0, 0.104, 0.1, 0.06, 1.0], "900 to 950": [0.3, 0.059, 0.0, 0.02, 0.5]}}, "dielectric_response": {"method": "Perturbation theory in r²SCAN+rVV10 by our DFT code, on a shifted 2×2×2 mesh, with the ions' part from the harmonic modes at Γ. One soft mode can dominate that part in a cell, so these are medians over every cell.", "known_error": "These weren't themselves checked against measurements. In 356 oxide cells both constants were a median 2% above those of a method in VASP, whose static constant erred by about 25% against measured oxides. That one was 1.6 to 1.8 times too high for five of nine films with much La or Zr, and only 0.4 to 0.6 of the four highest measured constants, those of Nb₂O₅, SrTa₂O₆, LaLuO₃ and a bismuth borate.", "electronic_dielectric_constant": 5.02, "static_dielectric_constant": 22.3, "mean_born_charges_e": {"Al": 3.02, "Hf": 4.84, "N": -3.12, "O": -2.52, "Zr": 4.97}}, "run_times": ["r²SCAN+rVV10 relaxation, perturbation theory with a field and Allen–Feldman sums in our DFT code, 6 runs (99 to 101 atoms): 721 to 943 s each on 16 vCPUs (AMD EPYC)."]}